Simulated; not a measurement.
{"material": "amorphous Al₄₂Ba₃₄B₂₄ oxynitride with 11% N", "nominal_atomic_percent": {"Al": 18.58, "B": 10.62, "Ba": 15.04, "N": 6.13, "O": 49.63}, "how_its_cells_were_made": "The learned potential PET-MAD-S 1.6 cooled 6 melts of about 100 atoms (starting temperature 3700 to 4400 K) at 100 to 120 K/ps, with its pressure corrected to DFT's, to 45% of their starting temperature, and then to 300 K in a few ps. VASP, in r²SCAN+rVV10 without spin, then relaxed each glass's atoms and volume at 0 K. Springs kept the hot anions from pairing. So fast a quench leaves more disorder than a real glass has, and the composition may really crystallise or unmix.", "caution": "Some of these results are doubtful; see the notes after them.", "cell": "Number 2 of 6. One cell's values scatter about the glass's.", "atoms_in_the_cell": {"Al": 18, "B": 10, "Ba": 15, "N": 6, "O": 48}, "structure": {"method": "A learned potential's quench, last relaxed in r²SCAN+rVV10 by our DFT code.", "cubic_cell_side_angstrom": 11.456, "positions_angstrom": {"Al": [[7.44, 3.19, 0.31], [10.28, 7.05, 3.08], [4.07, 0.6, 10.12], [3.6, 1.83, 7.42], [8.02, 2.04, 3.02], [10.01, 0.03, 7.45], [8.25, 2.87, 8.66], [1.72, 0.14, 7.67], [4.54, 8.25, 2.23], [3.43, 6.79, 0.39], [4.17, 6.25, 4.32], [9.21, 4.31, 4.5], [10.91, 1.57, 9.37], [2.92, 2.09, 0.36], [0.84, 4.01, 10.46], [4.44, 4.16, 1.64], [11.25, 1.75, 0.92], [2.51, 1.72, 5.12]], "B": [[6.37, 7.6, 11.27], [8.19, 4.27, 6.97], [1.39, 10.63, 4.99], [9.87, 1.89, 5.07], [9.31, 9.32, 7.63], [2.06, 6.45, 9.28], [10.03, 4.19, 0.57], [4.25, 4.74, 6.77], [8.75, 8.44, 1.04], [1.94, 7.25, 3.03]], "Ba": [[0.22, 7.86, 6.03], [4.03, 9.7, 5.16], [1.19, 4.33, 2.69], [4.94, 4.64, 9.81], [7.17, 6.06, 2.2], [5.37, 0.41, 1.69], [7.33, 7.55, 5.84], [8.19, 11.12, 10.83], [6.83, 0.33, 6.45], [5.58, 3.25, 4.81], [1.07, 4.23, 6.97], [1.69, 10.17, 1.64], [9.05, 6.58, 10.01], [9.94, 10.56, 3.53], [4.88, 9.03, 9.06]], "N": [[2.8, 7.55, 1.94], [7.59, 8.19, 0.28], [4.66, 5.76, 6.03], [5.16, 7.54, 0.63], [3.98, 3.62, 7.45], [3.37, 0.3, 8.46]], "O": [[10.41, 3.22, 1.46], [2.22, 3.32, 4.65], [9.46, 7.3, 1.53], [9.45, 7.99, 4.29], [2.89, 7.18, 10.16], [1.97, 0.25, 4.37], [8.29, 5.05, 5.87], [9.09, 8.02, 7.81], [5.56, 11.17, 10.41], [6.85, 1.06, 3.89], [3.37, 5.04, 0.57], [9.29, 9.69, 1.23], [10.18, 3.17, 5.48], [4.28, 9.92, 2.64], [1.54, 6.91, 8.13], [8.69, 4.47, 0.38], [5.24, 7.57, 3.77], [4.18, 1.29, 5.78], [5.95, 9.52, 6.67], [1.28, 2.76, 0.25], [6.36, 7.01, 9.98], [7.76, 1.77, 1.3], [1.61, 10.39, 6.36], [0.1, 0.23, 8.39], [7.29, 2.81, 10.06], [4.61, 4.98, 3.17], [3.99, 2.37, 10.45], [0.24, 3.06, 9.14], [3.7, 2.58, 1.86], [0.83, 9.66, 4.26], [1.85, 1.71, 6.81], [9.58, 1.69, 3.75], [0.18, 0.58, 2.06], [10.96, 4.87, 11.27], [8.83, 4.51, 8.18], [10.47, 1.14, 10.96], [9.35, 1.52, 8.48], [1.88, 5.1, 9.62], [7.86, 3.73, 3.51], [2.47, 6.84, 4.28], [10.21, 5.37, 3.61], [7.42, 3.09, 7.05], [9.77, 0.8, 5.9], [8.7, 10.43, 8.25], [10.25, 9.83, 6.73], [0.56, 7.22, 2.93], [3.03, 0.34, 0.14], [6.02, 4.04, 0.88]]}}, "density": {"method": "The volume that VASP's r²SCAN+rVV10 gave after the learned potential's quench.", "known_error": "It was 4% from the measured density (root mean square) in 45 oxide glasses and dense films.", "g_per_cm3": 3.87}, "thermal_conductivity": {"method": "Calculated by the harmonic theory of Allen and Feldman, in r²SCAN+rVV10 without spin, by our plane-wave PAW DFT code. That relaxed the cell's atoms again at its volume, to 0.003 eV/Å, and found its force constants by perturbation theory, at 500 eV and Γ. They were interpolated to 4×4×4 wavevectors, with the long-ranged forces of the Born charges. A mode's diffusivity sums its couplings to the others by the heat flux, and we gave that sum's delta function a Gaussian's standard deviation of 1.2 meV, which is four spacings of the lower half of the modes. The modes have Bose–Einstein statistics, and the structure is frozen at every temperature. Anharmonicity, the long free paths of sound waves, any electrons' heat and a film's interfaces are left out.", "known_error": "It usually reads low, and it failed its check on films. For about 55 bulk oxide glasses at room temperature, it gave a median 0.8 of the measured value, and 0.65 to 1.1 for eight in ten. About a quarter of those were measured as diffusivities, which we multiplied by our own heat capacities. For 19 oxide and nitride films the median was 0.8 too, but that range was 0.5 to 1.6, and it predicted the changes between one laboratory's films no better than assuming none. In–Zn and In–Ga–Zn oxides read 0.45 to 0.75, and no oxide of Hf or Zr could be checked. Other temperatures are nearly unchecked, and the cold values can be much lower still, as Si₃N₄'s was at 100 K.", "at_300_k_w_per_m_k": 0.486, "along_x_y_and_z_at_300_k_w_per_m_k": [0.486, 0.437, 0.535], "by_temperature_w_per_m_k": {"100 K": 0.288, "150 K": 0.369, "200 K": 0.422, "250 K": 0.459, "300 K": 0.486, "400 K": 0.521, "500 K": 0.541, "600 K": 0.554}}, "dielectric_response": {"method": "Perturbation theory in r²SCAN+rVV10 by our DFT code, on a shifted 2×2×2 mesh, with the ions' part from the harmonic modes at Γ. One soft mode can dominate that part in a cell.", "known_error": "These weren't themselves checked against measurements. In 356 oxide cells both constants were a median 2% above those of a method in VASP, whose static constant erred by about 25% against measured oxides. That one was 1.6 to 1.8 times too high for five of nine films with much La or Zr, and only 0.4 to 0.6 of the four highest measured constants, those of Nb₂O₅, SrTa₂O₆, LaLuO₃ and a bismuth borate.", "electronic_dielectric_constant": 2.93, "static_dielectric_constant": 9.41, "mean_born_charges_e": {"Al": 2.52, "B": 1.89, "Ba": 2.6, "N": -2.15, "O": -1.89}}, "notes_on_the_results": {"caution": ["In this cell, as last relaxed in r²SCAN+rVV10 by our DFT code, boron has only two neighbours within 2 Å at 1 of 10 sites. The learned potential's fast quench often leaves such atoms, which a real glass needn't have. In r²SCAN+rVV10, cells with them typically have a harmonic mode at 1,800 to 2,100 cm⁻¹, which cells without them lack."]}, "run_times": ["r²SCAN+rVV10 relaxation, perturbation theory with a field and Allen–Feldman sums in our DFT code (97 atoms): 460 s on 16 vCPUs (AMD EPYC)."]}